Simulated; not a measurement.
{"formula": "Mg2CdS3", "space_group": "Fdd2", "property": "point defect", "of": {"defect": "Ni on Mg's site", "site": ["Mg", "8a", 0, 0, 0]}, "method": {"name": "HSE06 supercell at one k-point, with the atoms held where r²SCAN left them after a search in PBEsol, and corrected for its size", "program": "VASP 6.6.1, with our DFT code for the band gap and the permittivities, and pydefect 0.10.1 for the correction", "known_error": "Twelve levels of V to Ni in five semiconductors, none an oxide or halide, lay 0.2 eV too near the valence band on average and up to 0.75."}, "notes": ["VASP then ran HSE06 on five of the defect's structures and on the perfect cell, with the atoms held. Those are the states that were stable in r²SCAN or might become so, with any other spin that lay lowest in PBEsol but that neither of the two could hold, and the hybrid hasn't tested any other charge. The valence-band top is the perfect cell's highest level, moved by r²SCAN's step from its k-point to the true top, and the gap of 3.6 eV is HSE06's by our DFT code.", "Where Ni has a partly filled d or f shell, its levels are less sure, since its structures and spins come from semilocal functionals, and a hybrid too can misplace such a shell.", "An electron that might trap itself beside it wasn't sought. Only the nearest neighbours are listed, so longer bonds may be left out.", "The remaining notes are on the crystal's structure and ground state.", "The gap in r²SCAN is typically 20 to 30% too narrow, by our tests."], "caution": "Some of these results are doubtful; see the notes after them.", "values": {"host_band_gap_eV": 3.57, "stable_charges": [1, 0, -1], "transition_levels": [{"charges": "+1/0", "above_valence_band_eV": 0.34, "below_conduction_band_eV": 3.23}, {"charges": "0/-1", "above_valence_band_eV": 3.01, "below_conduction_band_eV": 0.57}]}, "structure": {"cell": {"a": 8.102, "b": 24.308, "c": 11.464}, "sites": [["Mg", "8a", 0, 0, 0], ["Mg", "8a", 0, 0, 0.4994], ["Mg", "16b", 0.0008, 0.166, 0.4989], ["Cd", "16b", 0.0007, 0.3319, 0.4992], ["S", "16b", 0.0003, 0.2464, 0.3703], ["S", "16b", 0.0077, 0.0814, 0.8751], ["S", "16b", 0.0073, 0.4171, 0.8775]], "relaxed_in": "r²SCAN", "starting_structure": "a calculated one from the Alexandria database"}, "ground_state": {"method": "r²SCAN", "program": "our DFT code", "energy_above_hull_meV_per_atom": 21, "magnetic_order": "none"}, "notes_on_the_results": {"notes": ["Charges from +4 to −2 were calculated, in a supercell of 72 atoms whose images lie 11.5 Å apart. There, at one mean-value k-point, away from Γ, VASP relaxed 34 defect structures with PBEsol, and then, with r²SCAN, the best at each charge that the defect held. A relaxation stops, often at its first step in the second functional, once it is predicted to gain under 4 meV more in the first or 8 meV in the second, and that gain is counted. One that runs out of steps may have up to 50 meV left. The size correction (after Kumagai and Oba) uses a static permittivity of 7.0 to 7.1 by axis. Of three sites it is on the one that is lowest at a charge of 0, by 0.05 and 0.09 eV in PBEsol. Its other charges were started only there, and on another site its levels may differ.", "As the Fermi level rises through the gap, the defect's charge goes from +1 to 0, then −1. (+1/0) lies 0.34 eV above the valence-band top and 3.23 eV below the conduction-band bottom. (0/−1) lies 3.01 eV above the valence-band top and 0.57 eV below the conduction-band bottom.", "Counting from the valence-band top, the study from r²SCAN's energies, in the same gap, has (+1/0) at 0.87 eV; (0/−1) at 3.00 eV.", "At a charge of 0, with two unpaired electrons and 89% of the atoms' spin on one Ni, it has 4 S at 2.31 Å, where Mg had 4 S at 2.45 Å. At a charge of −1, with one unpaired electron and 97% of the atoms' spin on one Ni, it has 4 S at 2.31 Å, where Mg had 4 S at 2.45 Å. At a charge of +1, with three unpaired electrons and 68% of the atoms' spin on one Ni, it has 4 S at 2.26 Å, where Mg had 4 S at 2.45 Å.", "In HSE06 some of the charge is in a band at a charge of +4 and +2, so those are left out.", "HSE06 often makes so wide a gap too narrow, by a few tenths of an eV or, in the widest, by over 2 eV, so levels may lie further from one edge or both than is given, and one just inside the true gap may be missed."]}, "run_times": {"this_property": ["Our DFT code, r²SCAN single point (24 atoms, 25 k-points): 18 s on 4 vCPUs (Intel Xeon 6975P-C).", "Our DFT code, HSE06 single point (24 atoms, 15 k-points): 1.9 min on 16 vCPUs (Intel Xeon).", "Our DFT code, r²SCAN single point with band energies (24 atoms, 32 k-points, bands at 4 k-points): 29 s on 4 vCPUs (Intel Xeon 6975P-C).", "Our DFT code, r²SCAN DFPT Γ-point phonons, permittivity and Born charges with their ground state (24 atoms, 25 k-points, further k-points of its own for the field's response): 98 s on 16 vCPUs (AMD EPYC).", "pydefect, finite-size charge corrections, 40 runs: 1 to 3 s each on 4 vCPUs (AMD EPYC), summing to 85 s.", "Its runs, timed or not, include those on the perfect crystal, and the semilocal search for the defect's structures."]}}